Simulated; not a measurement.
{"formula": "SrIr3Ge2", "space_group": "P6/mmm", "property": "Mössbauer parameters", "of": {"nucleus": "193Ir"}, "method": {"name": "r²SCAN", "program": "dft", "known_error": "These runs use's own PAW data, which differ from the ground state's."}, "notes": ["Spin–orbit coupling is left out, which can move the gradients at and beside Ir. In our tests it moved some heavy elements' by next to nothing, and Bi's in Bi₂Se₃ by over half."], "values": {"sites": {"Ir": {"isomer_shift_mm_per_s": -0.62, "quadrupole_splitting_mm_per_s": 1.59, "Vzz_1e21_V_per_m2": 10.2, "asymmetry": 0.3, "Vzz_axis": "along c"}}}, "structure": {"cell": {"a": 5.711, "c": 3.767}, "sites": [["Sr", "1a", 0, 0, 0], ["Ir", "3g", 0.5, 0, 0.5], ["Ge", "2c", "1/3", "2/3", 0]], "relaxed_in": "r²SCAN", "starting_structure": "a calculated one from the Alexandria database"}, "ground_state": {"method": "r²SCAN", "program": "dft", "energy_above_hull_meV_per_atom": 45, "magnetic_order": "none"}, "notes_on_the_results": {"notes": ["The parameters are for atoms at rest. Velocities are for the γ ray of 73 keV. The splitting has the sign of eQVzz, for the ground level's tabulated quadrupole moment Q of +751 mb (Stone, IAEA, INDC(NDS)-0833, 2021).", "At Ir, a coarser mesh of k-points changes the quadrupole splitting by 0.11 mm/s.", "By Löwdin's projections in the DFT code, Ir's d orbitals hold 8.13 electrons, and dxy + dx²−y² − (dxz + dyz)/2 − dz² is 0.00, with z along the axis of Vzz. These counts move charge from anions to cations, so they compare only between sites with like neighbours, and to about 0.03 electron. A positive imbalance makes Vzz more positive, but uneven p orbitals, which aren't counted, often outweigh it.", "The isomer shift is against Ir metal, from the density at the nucleus by a straight line that is fitted to the measured shifts of 7 sites. So few sites make the known error itself unsure, and five of them are complex ions, which we calculated in salts of our own choice."]}, "run_times": {"this_property": ["r²SCAN single point with electric field gradients (6 atoms, 4,950 k-points): 38 s on 4 vCPUs (Intel Xeon).", "r²SCAN single point with electric field gradients on a coarser k-mesh as a check (6 atoms, 2,057 k-points): 40 s on 4 vCPUs (Intel Xeon).", "r²SCAN single point (6 atoms, 1,053 k-points): 14 s on 4 vCPUs (AMD EPYC).", "Together these used 6.1 vCPU-minutes."]}}